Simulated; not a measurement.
{"formula": "RbMgPO4", "space_group": "Pna2_1", "property": "effective masses", "method": {"name": "r²SCAN without spin–orbit coupling or phonons, as the bare bands' conductivity masses, averaged over each edge's carriers at 300 K", "program": "The DFT code and BoltzTraP2 26.3.1", "known_error": "We have no test on bands as narrow as its holes', whose masses depend strongly on the functional, and whose real carriers often hop as small polarons, while in our tests the electrons' masses of 12 semiconductors were 8% off HSE06's."}, "notes": ["A carrier's mass is the harmonic mean over directions.", "The distance to the next band is the least at one k-point, among the states within 0.1 eV of the edge.", "The remaining notes are on the crystal's structure and ground state.", "The gap in r²SCAN is typically 20 to 30% too narrow, by our tests."], "structure": {"cell": {"a": 8.83, "b": 9.331, "c": 5.402}, "sites": [["Rb", "4a", 0.0032, 0.2172, 0], ["Mg", "4a", 0.1858, 0.5805, 0.0164], ["P", "4a", 0.2031, 0.4156, 0.5168], ["O", "4a", 0.0299, 0.4172, 0.5106], ["O", "4a", 0.235, 0.9417, 0.7533], ["O", "4a", 0.2431, 0.77, 0.1168], ["O", "4a", 0.2383, 0.0348, 0.1903]], "relaxed_in": "r²SCAN", "starting_structure": "a calculated one from the Materials Project"}, "values": {"electron_mass_mₑ": 0.5, "electron_masses_by_direction_mₑ": {"along b": 0.49, "along c": 0.49, "along a": 0.51}, "electron_density_of_states_mass_mₑ": 0.49, "effective_density_of_conduction_states_at_300_K_per_cm3": 8.7e+18, "conduction_bottom_at": "Γ", "distance_to_the_next_conduction_band_eV": 1.64, "hole_mass_mₑ": 7.7, "hole_masses_by_direction_mₑ": {"along a": 3.9, "along b": 12, "along c": 23}, "hole_density_of_states_mass_mₑ": 7.1, "effective_density_of_valence_states_at_300_K_per_cm3": 4.7e+20, "valence_top_at": "Γ", "distance_to_the_next_valence_band_eV": 0.0}, "ground_state": {"method": "r²SCAN", "program": "dft", "energy_above_hull_meV_per_atom": 0, "magnetic_order": "none"}, "run_times": {"this_property": ["r²SCAN single point with band energies, 5 runs (28 atoms, 24 k-points): from 16 s (bands at 35 k-points) to 70 s (bands at 320 k-points) on 16 vCPUs (AMD EPYC), summing to 4.0 min.", "BoltzTraP2, band interpolation and Boltzmann transport (28 atoms, 13 bands, 329 irreducible k-points): 7 s on 4 vCPUs (AMD EPYC).", "Together these used 64 vCPU-minutes."]}}